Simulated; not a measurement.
{"formula": "SrFeF5", "space_group": "P2_1/c", "property": "band gap", "method": {"name": "HSE06, without phonons or spin–orbit coupling", "program": "dft", "known_error": "In our tests on 44 magnetic insulators of 3d metals, HSE06 missed the measured gap, mostly an edge of absorption, by 0.7 eV on average, and was usually too wide."}, "notes": ["Excitations within a partly filled d shell can absorb light far below this gap.", "Coordinates of k are in the reciprocal axes of the conventional cell.", "The remaining notes are on the crystal's structure and ground state.", "r²SCAN+U can choose the wrong magnetic order, or give one to a crystal that really has none."], "values": {"band_gap_eV": 5.3, "gap_type": "direct", "valence_top_at": "zone-boundary point k = (0, 0, 0.5)", "conduction_bottom_at": "zone-boundary point k = (0, 0, 0.5)", "least_direct_gap_eV": 5.3, "sizes_of_the_largest_moments_within_atomic_spheres_μB": {"Fe": 4.09, "F": 0.12}}, "structure": {"cell": {"a": 7.048, "b": 7.271, "c": 14.697, "beta": 95.29}, "sites": [["Sr", "4e", 0.0003, 0.1526, 0.1381], ["Sr", "4e", 0.3095, 0.1555, 0.4134], ["Fe", "4e", 0.1893, 0.6829, 0.1247], ["Fe", "4e", 0.4933, 0.6186, 0.3384], ["F", "4e", 0.0036, 0.0117, 0.6081], ["F", "4e", 0.0288, 0.6912, 0.7062], ["F", "4e", 0.0412, 0.6755, 0.5338], ["F", "4e", 0.304, 0.0029, 0.9048], ["F", "4e", 0.3133, 0.1614, 0.2432], ["F", "4e", 0.3167, 0.197, 0.0685], ["F", "4e", 0.3167, 0.5526, 0.2291], ["F", "4e", 0.3428, 0.6687, 0.8499], ["F", "4e", 0.3493, 0.5782, 0.0405], ["F", "4e", 0.3927, 0.6348, 0.6464]], "relaxed_in": "r²SCAN+U (U = 2.5 eV on Fe)", "starting_structure": "a measured one from the Crystallography Open Database"}, "ground_state": {"method": "r²SCAN+U", "program": "dft", "energy_above_hull_meV_per_atom": 0, "band_gap_eV": 3.95, "magnetic_order": "antiferromagnetic"}, "notes_on_the_results": {"notes": ["The valence bands are as high at the zone-boundary point k = (0.5, 0, 0), to within 0.01 eV."]}, "run_times": {"this_property": ["HSE06 single point with band energies (56 atoms, 8 k-points, bands at 4 k-points, spin-polarised): 2.3 min on 32 vCPUs (AMD EPYC)."]}}